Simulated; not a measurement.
{"fragment": "Al(N(CH3)2)2Cl", "formula": "AlC4H12N2Cl", "face": "D0₂₃-ZrAl₃(110)", "about": "Part of a network of reactions for the thermal atomic layer deposition of ZrAl3 on itself. The slab was cut from the crystal at rev-vdW-DF2's lattice (a = 4.007, c = 17.296 Å), and is 8.6 Å thick, with its lowest 57% of atoms held and Al outermost. In rev-vdW-DF2 it had the lowest surface energy of 26 endings of 5 low-index faces that aren't polar, each in its smallest cell, at chemical potentials midway between those of the film's equilibria with its two neighbouring solids. In rev-vdW-DF2's tests of this slab with Cl, CO and an adatom, a finer k-mesh than the energies' moved an energy of adsorption by up to 0.03 eV (1.9%), a wider cell (where the site was the same) by 0.01 eV (0.7%), and more held layers by 0.05 eV (3.6%), where the percentages are of those energies' mean size. The film is taken to be this form of the crystal, though it may grow in another, or be amorphous.", "method": "Plane-wave PAW DFT. rev-vdW-DF2 made the structures and vibrations, from starts that learned potentials proposed, and r²SCAN+rVV10, optB88-vdW and RPBE are single points on those structures. optB88-vdW is close kin to rev-vdW-DF2, so their agreement shows little, and RPBE has no dispersion, so it binds large fragments too weakly. A star marks what is adsorbed. Each fragment is alone in its cell on a clean face, where a film that grows is crowded and rough. Energies are electronic, with no zero-point energy unless they say so. The slab is Al66Zr18, with its lowest 48 atoms held, in a cell of 1.47 nm² by 25 Å, with a dipole correction. Its k-mesh is 2×2 shifted for structures and 3×3 shifted for energies, which are extrapolated from a Gaussian smearing of 0.2 eV. Each energy had a search for lower electronic states. rev-vdW-DF2's also tested for a magnet, and the other methods have spin only where it found one. Free molecules and solids were relaxed in rev-vdW-DF2 too, in cells and meshes of their own, and each method has one cutoff for them and the slab. Atoms count as bonded within 1.22 times the sum of their covalent radii plus 0.1 Å, and hollows of different stacking aren't told apart. Wavenumbers are with the slab held still, so by the reduced mass the stretch of a bond to one of its atoms is too low, by up to about half where that atom is much the lighter.", "search": "The learned potential PET-MAD relaxed 112 starts, which were made by docking it at random sites. It then tried 96 changes to the lowest. Another learned potential relaxed 144 more starts. DFT relaxed 5 of the proposed structures.", "known_errors": ["Against 9 binding energies of H, O and small molecules on Ru, Rh and Ir, derived from measurements, the mean absolute error was 0.33 eV (29% of the mean size) in rev-vdW-DF2, 0.49 (43%) in r²SCAN+rVV10, 0.33 (29%) in optB88-vdW and 0.29 (25%) in RPBE. In rev-vdW-DF2, all of them were too strong. RPBE's error is mostly that of NH₃ and two alkanes, which it binds too weakly or not at all. In rev-vdW-DF2, 7 differences between them of over 0.2 eV (0.61 on average) were 25% off, and 100% had the right sign. So rev-vdW-DF2 missed our pass mark (0.2 eV and 25%, with differences under 50% off and 85% right in sign). Trends between faces are barely tested. No measured case had a halogen, a precursor or a large ligand, or was on Mo or a compound.", "In all 26 whole reactions that were checked against tabulated enthalpies (of metal halides, carbonyls and RuO₄), all four methods put the way from the gaseous precursor to the film too far uphill, by a mean 1.6 to 1.9 eV a molecule (47% to 57% of the mean size). Their spread doesn't show this error, and how it's shared among the steps is unknown.", "A random 75 early fragments were searched again, about three times as hard and from another seed. In rev-vdW-DF2 that found a state over 0.1 eV lower (3% of a mean formation energy) in 6 of them, by at most 0.8 eV. The larger ones among them had had about 50 to 65 starts on PET-MAD, where later ones have 112."], "first_starts_that_became_something_else_on_PET-MAD": {"Al(N(CH3)2)2* + Cl*": 4}, "adsorption_energy_eV": {"reaction": "Al(N(CH3)2)2Cl(g) → Al(N(CH3)2)2Cl*", "rev-vdW-DF2": -3.01, "r²SCAN+rVV10": -3.19, "optB88-vdW": -3.02, "RPBE": -1.5, "range": "1.69 eV, 63% of their mean size (0.18 eV without RPBE)", "signs": "agree"}, "formation_energy_eV": {"reaction": "Al(solid) + 4 CH4(g) + 2 NH3(g) + HCl(g) → Al(N(CH3)2)2Cl* + 5.5 H2(g)", "rev-vdW-DF2": -0.82, "r²SCAN+rVV10": -0.55, "optB88-vdW": -1.16, "RPBE": 1.69, "range": "2.85 eV, 270% of their mean size (0.61 eV without RPBE)", "signs": "differ, but only by RPBE's"}, "desorption": {"about": "Whole, by detailed balance with an ideal gas, assuming that every collision sticks with no barrier, on 15 sites a nm². It may react sooner. The adsorbate's atoms vibrate harmonically on a rigid slab, with imaginary modes and those under 50 cm⁻¹ raised to that, which understates the entropy of what is loosely bound.", "°C": [200, 300, 400], "rev-vdW-DF2_zero_point_change_on_adsorbing_eV": 0.05, "free_energy_of_adsorption_at_10_Pa_eV": {"rev-vdW-DF2": [-1.42, -1.11, -0.79], "r²SCAN+rVV10": [-1.61, -1.29, -0.97], "optB88-vdW": [-1.44, -1.12, -0.81], "RPBE": [0.08, 0.4, 0.71]}, "log10_rate_constant_per_s": {"rev-vdW-DF2": [-11.4, -5.9, -2.2], "r²SCAN+rVV10": [-13.3, -7.5, -3.5], "optB88-vdW": [-11.5, -6.1, -2.3], "RPBE": [4.7, 7.3, 9.1], "range": [18.0, 14.8, 12.6], "range_without_RPBE": [1.9, 1.6, 1.3]}}, "in_rev-vdW-DF2": {"bonded": "Al to 2 Al and 1 Zr; N to 1 Al (×2)", "bonds_to_the_slab_Å": {"Al1–Al(s)": [2.82, 2.88], "Al1–Zr(s)": [2.96], "N6–Al(s)": [2.02], "N15–Al(s)": [2.02]}, "own_bonds_Å": {"Al1–N6": 2.01, "C2–N6": 1.49, "N6–C7": 1.48, "Al1–N15": 2.02, "C11–N15": 1.48, "N15–C16": 1.48, "Al1–Cl20": 2.2}, "bader_charge_e": -1.06, "bader_charges_e": {"Al1": 1.57, "C2": 0.29, "N6": -1.5, "C7": 0.3, "C11": 0.3, "N15": -1.5, "C16": 0.29, "Cl20": -0.83}, "work_function_eV": {"clean": 4.21, "with_it": 3.87}, "d_band_centre_of_the_bonded_atoms_when_clean_eV": 1.24, "largest_move_of_a_slab_atom_Å": 0.19, "wavenumbers_cm-1": "55 64 72 86 141 152 180 186 189 200 219 234 253 261 273 287 326 355 369 427 436 472 491 496 875 881 1013 1016 1072 1077 1082 1087 1135 1138 1195 1198 1380 1385 1405 1410 1412 1415 1426 1429 1433 1445 1457 1460 2891 2895 2901 2901 2944 2951 2967 2969 2983 2986 2997 3012", "poses_and_their_eV_above_it_on_the_structures_mesh": [["Al to 2 Al and 1 Zr; N to 1 Al (×2)", 0.0], ["Al to 3 Al and 1 Zr; N to 1 Al (×2); Cl to 1 Al", 0.13], ["Al to 2 Al and 1 Zr; N to 1 Al (×2)", 0.15], ["Al to 3 Al and 1 Zr; N to 1 Al (×2); Cl to 1 Al", 0.17], ["Al to 2 Al and 1 Zr; N to 1 Al (×2)", 0.18]], "structure_Å": "Al1 0.00 0.00 1.47; C2 -1.85 2.02 2.51; H3 -1.79 1.73 3.57; H4 -2.21 3.07 2.43; H5 -2.60 1.37 2.03; N6 -0.53 1.90 1.85; C7 0.39 2.79 2.58; H8 1.37 2.83 2.09; H9 -0.01 3.82 2.60; H10 0.53 2.46 3.62; C11 2.71 0.51 2.79; H12 2.30 0.73 3.79; H13 2.79 1.44 2.22; H14 3.73 0.10 2.93; N15 1.87 -0.48 2.08; C16 1.93 -1.73 2.86; H17 2.96 -2.11 2.90; H18 1.30 -2.52 2.40; H19 1.55 -1.57 3.89; Cl20 -1.27 -1.15 2.84; Zr(s) -0.09 -0.32 -1.47; Al(s) 2.37 -0.77 0.14; Al(s) -0.66 2.31 -0.12"}, "run_times": ["a search for a fragment's poses with the learned potential PET-MAD (104 atoms): 983 s on 16 vCPUs (Intel Xeon).", "relaxations with a learned potential, and not DFT (104 atoms): 25 s on one shared H100.", "rev-vdW-DF2 relaxation of a slab, 6 runs (84 to 104 atoms): 34 to 350 s each on 16 vCPUs (AMD EPYC, Intel Xeon).", "rev-vdW-DF2 single point on a slab, with a search for lower electronic states, 3 runs (84 to 104 atoms): 63 to 522 s each on 16 vCPUs (AMD EPYC, Intel Xeon).", "r²SCAN+rVV10 single point on a slab, with a search for lower electronic states, 2 runs (84 to 104 atoms): 99 to 264 s each on 16 vCPUs (AMD EPYC, Intel Xeon).", "optB88-vdW single point on a slab, with a search for lower electronic states, 2 runs (84 to 104 atoms): 50 to 56 s each on 16 vCPUs (AMD EPYC).", "RPBE single point on a slab, with a search for lower electronic states, 2 runs (84 to 104 atoms): 31 s each on 16 vCPUs (AMD EPYC).", "rev-vdW-DF2 force constants of an adsorbate by finite differences in the DFT code, 4 runs (104 atoms): 521 to 835 s each on 16 vCPUs (AMD EPYC, Intel Xeon)."]}